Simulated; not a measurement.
{"formula": "YAgSnSe3", "space_group": "Cmcm", "property": "lattice thermal conductivity", "of": {"temperature_K": 300}, "method": {"name": "harmonic phonons by finite displacements in r²SCAN", "program": "Our DFT code for the forces and phonopy 4.13 for the interpolation, with our own scripts for the force constants and sums", "known_error": "In our tests of r²SCAN, 11 of 136 crystals with a measured structure had an imaginary mode, and in 7 crystals whose lowest mode was at 20i to 73i cm⁻¹, VASP's lay within 9 cm⁻¹ of it."}, "notes": ["The values leave out spin–orbit coupling.", "The remaining notes are on the crystal's structure and ground state.", "r²SCAN puts Cu's and Ag's filled d levels too high, so such a compound's gap is typically 0.6 to 1.1 eV too narrow, and can close."], "caution": "Some of these results are doubtful; see the notes after them.", "structure": {"cell": {"a": 4.114, "b": 13.544, "c": 10.736}, "sites": [["Ag", "4c", 0, 0.4705, 0.25], ["Y", "4a", 0, 0, 0], ["Sn", "4c", 0, 0.7569, 0.25], ["Se", "4c", 0, 0.0962, 0.25], ["Se", "8f", 0, 0.3569, 0.0562]], "relaxed_in": "r²SCAN", "starting_structure": "a calculated one from the Open Quantum Materials Database"}, "values": {"conductivity_W_per_m_K": null}, "ground_state": {"method": "r²SCAN", "program": "our DFT code", "energy_above_hull_meV_per_atom": 91, "magnetic_order": "none"}, "notes_on_the_results": {"notes": ["No conductivity was calculated, since the Boltzmann equation needs every phonon to be real.", "There are imaginary modes at 6 of the 6 wavevectors that were calculated. The lowest calculated mode is 68i cm⁻¹ at Γ. It has 67% of its kinetic energy on Sn and 27% on Se, and moves the atoms mostly along a. Sn moves furthest. So the crystal would distort at 0 K, unless zero-point motion prevents it. Heat can make such a structure stable, which harmonic phonons can't show."]}, "run_times": {"this_property": ["Our DFT code, r²SCAN single point (12 atoms, 96 k-points): 26 s on 4 vCPUs (Intel Xeon).", "Our DFT code, r²SCAN single point, 54 runs: from 13 s (12 atoms, 96 k-points) to 96 s (24 atoms, 48 k-points) on 16 vCPUs (Intel Xeon), summing to 39 min.", "Our DFT code, r²SCAN DFPT permittivity and Born charges with their ground state (12 atoms, 81 k-points, 300-point k-mesh for the density and further k-points of its own for the field's response): 3.3 min on 16 vCPUs (Intel Xeon).", "phonopy, phonon spectrum and thermal properties from given force constants (12 atoms): 3 s on 4 vCPUs (AMD EPYC).", "phonopy, phonon density of states from given force constants (12 atoms): 2 s on 4 vCPUs (AMD EPYC).", "Together these used 11 vCPU-hours."]}}